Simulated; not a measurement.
{"formula": "Na2Ge3P3", "space_group": "C2/m", "property": "point defect", "of": {"defect": "Ge vacancy", "site": ["Ge", "4i", 0.3273, 0, 0.2376]}, "method": {"name": "r²SCAN supercell at one k-point, searched from several starting structures in PBEsol, corrected for its size, and set against HSE06's band edges", "program": "VASP 6.6.1, with our DFT code for the band edges and the permittivity, and pydefect 0.10.1 for the correction"}, "notes": ["The remaining notes are on the crystal's structure and ground state.", "The gap in r²SCAN is typically 20 to 30% too narrow, by our tests."], "caution": "Some of these results are doubtful; see the notes after them.", "structure": {"cell": {"a": 17.614, "b": 3.615, "c": 11.374, "beta": 93.06}, "sites": [["Na", "4i", 0.1531, 0, 0.0345], ["Na", "4i", 0.1674, 0, 0.3608], ["Ge", "4i", 0.01, 0, 0.207], ["Ge", "4i", 0.0433, 0, 0.5885], ["Ge", "4i", 0.3273, 0, 0.2376], ["P", "4i", 0.2522, 0, 0.804], ["P", "4i", 0.373, 0, 0.4373], ["P", "4i", 0.4356, 0, 0.1288]], "relaxed_in": "r²SCAN", "starting_structure": "a calculated one from the Open Quantum Materials Database"}, "values": {"host_band_gap_eV": 1.73, "stable_charges": [1, 0, -2], "further_charges_may_be_stable": true, "transition_levels": [{"charges": "+1/0", "above_valence_band_eV": 0.06, "below_conduction_band_eV": 1.67}, {"charges": "0/-2", "above_valence_band_eV": 1.72, "below_conduction_band_eV": 0.01}], "formation_energy_with_fermi_level_at_valence_band_top_eV": {"+2": 1.48, "+1": 1.4, "0": 1.45, "-2": 4.9}, "formation_energy_with_fermi_level_in_mid_gap_eV": 1.45, "growth_for_these_energies": {"favours_the_defect": "most", "chemical_potentials_from_elements_at_0_K_eV": {"Ge": -0.1}, "in_equilibrium_with": ["solid Na₃P₇ (structure by analogy)", "solid NaP from the Materials Project"]}, "opposite_growth": {"chemical_potentials_from_elements_at_0_K_eV": {"Ge": 0.0}, "in_equilibrium_with": ["elemental Ge"], "adds_to_formation_energy_eV": 0.1}, "unpaired_electrons": {"+1": 1, "0": 0, "-2": 0}}, "ground_state": {"method": "r²SCAN", "program": "our DFT code", "energy_above_hull_meV_per_atom": 0, "magnetic_order": "none"}, "notes_on_the_results": {"notes": ["Charges from +2 to −2 were calculated, in a supercell of 48 atoms whose images lie 10.3 Å apart. There, at one mean-value k-point, away from Γ, VASP relaxed 20 defect structures with PBEsol, and then, with r²SCAN, the best at each charge that the defect held. A relaxation stops, often at its first step in the second functional, once it is predicted to gain under 4 meV more in the first or 8 meV in the second, and that gain is counted. One that runs out of steps may have up to 50 meV left. The size correction (after Kumagai and Oba) uses a static permittivity of 11.3 to 13.0 by axis. Of three sites it is on the one that is lowest at a charge of 0, by 0.90 and 1.17 eV in PBEsol. Its other charges were started only there, and on another site its levels may differ.", "Aligned by the mean electrostatic potential, HSE06's valence-band top lies 0.19 eV below r²SCAN's, and its conduction-band bottom 0.15 eV above r²SCAN's, whose gap is 1.39 eV with the supercell's settings. Unless it is said below, a deep level stays put while those edges move, so its depth changes by that edge's shift.", "The level (0/−2) is where those two charges cross, but the charge −1 may be stable between them, since its hole might trap itself in so polar a crystal, and no distortion that would trap it was calculated. The charge of 0 may not be stable at all, since the state at a charge of −1 may lie lower.", "At a charge of 0, one P atom nearby moves 2.3 Å, into the empty site, and then has 3 P at 2.19 to 2.23 Å. At a charge of +1, with one unpaired electron and 46% of the atoms' spin on one Ge, one P atom nearby moves 2.3 Å, into the empty site, and then has 3 P at 2.21 Å. At a charge of −2, one Na atom nearby moves 1.0 Å towards the site, and then has 5 P at 2.80 to 3.33 Å, and two P have formed a bond of 2.31 Å.", "At a charge of +2 it or the atoms near it can rearrange, but the best such structure that was found misses being stable by 0.09 eV where it comes nearest: one P atom nearby moves 2.3 Å, into the empty site, and then has 3 P at 2.21 Å.", "These further numbers aren't settled. With a calculated band mass of 0.59 free-electron masses, a hydrogen-like model would bind the hole at a charge of −1 by roughly 0.21 eV.", "Two or more of the vacancy's holes can bond the anions around it in many ways, and the search began from few of those. In our tests on cations' vacancies a wider one lowered some states by over 1 eV, and changed the stable charges of 25 of 38, mostly by adding a positive one low in the gap. So at the charges that hold that many holes the energy may be too high, and a stable charge or a level may be missing or wrong. A separate search, for the crystal's doping limits, found this defect lower, with a formation energy at the valence-band top of 4.06 eV at a charge of −2 and 5.93 eV at −3, though perhaps on another site. So a stable charge or a level may be missing or wrong here.", "The level (+1/0) lies inside r²SCAN's own valence band, and would leave the gap if it moved with that edge to HSE06's. The level (0/−2) lies inside r²SCAN's own conduction band, and would leave the gap if it moved with that edge to HSE06's. The level (+1/0) lies so near the valence-band top that the charge +1 may not be stable. The level (0/−2) lies so near the conduction-band bottom that the charge −2 may not be stable. At a charge of 0 and +1 it has in effect become P on Ge's site beside a vacancy of P. No barrier to that change was calculated, so a plain vacancy may persist, with other levels. Only the nearest neighbours are listed, so longer bonds may be left out."], "on_the_method": {"known_error": "This sort of defect wasn't checked systematically, but donors' levels deeper than 0.1 eV were 0.4 eV from measured ones on average, and anion vacancies' 0.6 eV; formation energies were 0.5 eV off for Schottky and Frenkel pairs, nearly all in halides, and a like calculation of neutral oxygen vacancies was 0.8 eV off."}}, "run_times": {"this_property": ["Our DFT code, r²SCAN single point (16 atoms, 48 k-points): 19 s on 4 vCPUs (Intel Xeon).", "Our DFT code, HSE06 single point with band energies (16 atoms, 60 k-points, bands at 6 k-points): 2.5 min on 32 vCPUs (Intel Xeon).", "Our DFT code, r²SCAN single point with band energies (16 atoms, 60 k-points, bands at 4 k-points): 24 s on 4 vCPUs (Intel Xeon).", "Our DFT code, r²SCAN DFPT Γ-point phonons, permittivity and Born charges with their ground state (16 atoms, 60 k-points, further k-points of its own for the field's response): 80 s on 16 vCPUs (AMD EPYC).", "pydefect, finite-size charge corrections, 16 runs: 2 to 3 s each on 4 vCPUs, summing to 37 s.", "Its runs, timed or not, include those on the perfect crystal, and any on an element, but not those behind its hull of competing phases."]}}